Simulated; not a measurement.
{"formula": "Y2Ni4InSi3", "space_group": "P-4m2", "property": "relaxed structure and formation energy", "method": {"name": "r²SCAN", "program": "dft", "known_error": "On alloys and other crystals with few anions or none in our tests, it missed measured formation enthalpies by 0.05 eV per atom and volumes by 1.5% on average. Its competing phases and elements may have used any of our builds. Put on one zero, their energies agreed within 0.13 meV per atom in nine of ten, but about one magnetic run in fifty ended in another state."}, "notes": ["A learned potential took the relaxation's first steps, and DFT finished it. No distortion of lower symmetry was looked for, except any that an order of spins or orbitals brings, so the crystal may be unstable against one.", "The hull is built from a list of measured and predicted phases of these elements, in the same method. Most of those were relaxed by a learned potential and then loosely by DFT, which in a few left the potential's cell as it was.", "In our tests the cohesive energies of 22 transition metals missed by 0.4 eV per atom on average, and a compound carries its elements' errors in proportion.", "The states at the Fermi level are averaged over about 0.1 eV.", "A label such as Ni1 counts that element's sites, in the structure's order.", "Our list of phases has no other structure of this formula, so none was compared."], "values": {"formation_energy_eV_per_atom": -0.712, "energy_above_hull_meV_per_atom": 64, "cohesive_energy_eV_per_atom": 5.04, "band_gap_eV": 0.0, "states_at_fermi_level_per_eV_per_atom": 0.51, "unenhanced_sommerfeld_coefficient_mJ_per_K2_per_mol_of_atoms": 1.2, "density_g_per_cm3": 6.45, "volume_Å3_per_atom": 15.74, "magnetic_order": "none", "dimensions_of_bonding": 3, "is_polar": false, "nearest_neighbours_Å": {"Ni–Si": 2.25, "Ni–In": 2.48, "Y–Ni": 3.04}, "neighbours": {"Y": "8 Ni (4 at 3.04 and 4 at 3.07 Å), 6 Si (4 at 3.06 and 2 at 3.26 Å) and 2 In at 3.26 Å [1 more Si at 3.50 Å]", "Ni1 and Ni2": "4 Si at 2.32 Å, 4 Ni at 2.84 Å and 4 Y at 3.07 Å", "Ni3": "3 Si (1 at 2.25 and 2 at 2.48 Å), 2 In at 2.48 Å and 4 Y at 3.04 Å", "In": "4 Ni at 2.48 Å, 4 Si at 2.84 Å and 4 Y at 3.26 Å [distorted cuboctahedron]", "Si1": "4 Ni at 2.48 Å, 4 In at 2.84 Å and 4 Y at 3.26 Å [distorted cuboctahedron]", "Si2": "5 Ni (1 at 2.25 and 4 at 2.32 Å) and 4 Y at 3.06 Å [1 more Y at 3.50 Å]"}, "shortest_distances_of_other_pairs_Å": {"Si–Si": 3.68}, "lowest_mixture_of_other_formulas": [{"formula": "YNi2Si2", "space_group": "I4/mmm", "share_of_atoms": 0.5, "formation_energy_eV_per_atom": -0.873, "structure_is_from": "the Materials Project"}, {"formula": "YNi3Si2", "space_group": "C2/m", "share_of_atoms": 0.3, "formation_energy_eV_per_atom": -0.774, "structure_is_from": "Alexandria"}, {"formula": "YNiIn2", "space_group": "Cmcm", "share_of_atoms": 0.2, "formation_energy_eV_per_atom": -0.535, "structure_is_from": "the Materials Project"}], "energy_above_that_mixture_meV_per_atom": 64}, "structure": {"cell": {"a": 4.013, "c": 9.774}, "sites": [["Y", "2g", 0, 0.5, 0.2377], ["Ni", "1a", 0, 0, 0], ["Ni", "1b", 0.5, 0.5, 0], ["Ni", "2g", 0, 0.5, 0.6494], ["In", "1c", 0.5, 0.5, 0.5], ["Si", "1d", 0, 0, 0.5], ["Si", "2g", 0, 0.5, 0.8799]], "relaxed_in": "r²SCAN", "before_relaxation": {"source": "a guess, made by putting other elements into a known structure and scaling its cell", "space_group": "P-4m2", "cell": {"a": 4.067, "c": 9.791}, "sites": [["Y", "2g", 0, 0.5, 0.2477], ["Ni", "1a", 0, 0, 0], ["Ni", "1b", 0.5, 0.5, 0], ["Ni", "2g", 0, 0.5, 0.6359], ["In", "1c", 0.5, 0.5, 0.5], ["Si", "1d", 0, 0, 0.5], ["Si", "2g", 0, 0.5, 0.8745]]}}, "notes_on_the_results": {"notes": ["The formation energy is relative to hcp Y (ferromagnetic in r²SCAN, unlike the real metal; the moments lower that metal by about 40 meV per Y atom), ferromagnetic fcc Ni, tetragonal In and diamond Si.", "No lower state came from starting with parallel or opposed spins."]}, "run_times": {"relaxation_and_ground_state": ["The learned potential PET-OMat, first guess at the structure, which DFT may not use (10 atoms): 9 s on 4 vCPUs (AMD EPYC).", "r²SCAN single point, 10 runs: from 10 s (10 atoms, 196 k-points, light settings) to 68 s (20 atoms, 98 k-points, spin-polarised, light settings) on 4 vCPUs (AMD EPYC), summing to 3.6 min.", "r²SCAN single point, 2 runs (20 atoms, spin-polarised, light settings): 22 s (100 k-points) and 35 s (128 k-points) on 16 vCPUs (AMD EPYC).", "r²SCAN relaxation, 2 runs (10 atoms, 4 steps): 10 s (256 k-points) and 16 s (576 k-points) on 16 vCPUs (AMD EPYC).", "r²SCAN single point with band energies (10 atoms, 294 k-points, bands at 148 k-points): 13 s on 16 vCPUs (AMD EPYC).", "Together these used 41 vCPU-minutes."]}}